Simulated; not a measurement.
{"formula": "Al2SiO4(OH)2", "space_group": "Pnma", "property": "a first look at the mean thermal expansion and, from orthorhombic up, each axis's", "method": {"name": "quasi-harmonic phonons in a learned potential, starting from the crystal as relaxed in r²SCAN", "program": "the learned potential PET-OMat", "settings": {"potential": "PET-OMat"}, "in_general": "The potential, not DFT, relaxes the crystal, whose phonons are calculated with it pulled and pushed. Grüneisen's relation gives the expansion, at the volume of 0 K. A potential's phonons can change erratically with strain. Which axis expands most is often wrong. The potential gives the forces and stresses. Our own scripts relax the crystal and take its compliance and force constants by finite differences, phonopy interpolates those, and the scripts sum over the modes.", "caveats": ["The real crystal has each H in one of two places at random. This is an ordered model of it."]}, "caution": "Some of these results are doubtful; see the notes after them.", "values": {"mean_linear_thermal_expansion_at_300_K_by_a_learned_potential_in_10⁻⁶/K": null, "mean_linear_thermal_expansion_from_300_to_1000_K_by_a_learned_potential_in_10⁻⁶/K": null, "mean_Grüneisen_parameter_at_300_K_by_a_learned_potential": null, "thermal_pressure_coefficient_at_300_K_by_a_learned_potential_in_MPa/K": null, "Reuss_bulk_modulus_at_300_K_by_a_learned_potential_in_GPa": null, "heat_capacity_at_constant_pressure_at_300_K_by_a_learned_potential_in_J/(K·mol_of_atoms)": null, "thermal_expansion_along_a_at_300_K_by_a_learned_potential_in_10⁻⁶/K": null, "thermal_expansion_along_b_at_300_K_by_a_learned_potential_in_10⁻⁶/K": null, "thermal_expansion_along_c_at_300_K_by_a_learned_potential_in_10⁻⁶/K": null}, "structure": {"cell": {"a": 8.957, "b": 8.529, "c": 4.669}, "sites": [["Al", "8d", 0.1299, 0.0807, 0.0955], ["H", "8d", 0.222, 0.1355, 0.5528], ["Si", "4c", 0.4391, 0.25, 0.8982], ["O", "4c", 0.0298, 0.25, 0.2957], ["O", "4c", 0.2544, 0.25, 0.9316], ["O", "8d", 0.0078, 0.5951, 0.2124], ["O", "8d", 0.2483, 0.5624, 0.907]], "relaxed_in": "r²SCAN", "starting_structure": "a calculated one from the Open Quantum Materials Database"}, "notes_on_the_results": {"notes": ["Thermal expansion, quasi-harmonic to first order, in the learned potential PET-OMat, which learned PBE: not settled, since on a structure that the potential relaxed and DFT didn't, the crystal's phonons, averaged over its pulls and pushes, have an imaginary mode of 126i cm⁻¹ at q = (0.08, 0.08, 0.29), which has 85% of its kinetic energy on H. It may be unstable, or turn so under a slight strain, but a potential can also invent such a mode. Here q is in the reciprocal axes of the conventional cell."]}, "run_times": {"this_calculation": ["The learned potential PET-OMat, relaxation (44 atoms): 15 s on 4 vCPUs (Intel Xeon).", "The learned potential PET-OMat, relaxation, and quasi-harmonic phonons in supercells (44-atom unit cell): 8.7 min on 16 vCPUs (AMD EPYC).", "Together these used 2.3 vCPU-hours."]}}